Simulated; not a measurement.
{"formula": "HfIr3B4", "space_group": "P6_3/m", "property": "plasma frequency and Fermi velocity", "method": {"name": "r²SCAN", "program": "The DFT code and BoltzTraP2 26.3.1", "known_error": "In our tests on 28 metals, its plasma frequencies missed the measured ones by 13% in the median and were mostly too high, most of all in the magnets Fe and FeSn, at 1.7 and 2.6 times the measured."}, "notes": ["BoltzTraP2 interpolated the bands from 364 irreducible k-points. The sums over the Fermi surface are at 300 K, without spin–orbit coupling. The plasma frequency is Drude's, unscreened. All electrons are taken to have one mean free path λ, which isn't calculated. Correlations that make electrons heavier are left out."], "values": {"plasma_frequency_eV": 3.07, "rms_fermi_velocity_1e5_m_per_s": 3.68, "resistivity_times_mean_free_path_1e-16_ohm_m2": 20.0, "lowest_plasma_frequency_eV": 2.43, "highest_plasma_frequency_eV": 4.05, "resistivity_times_mean_free_path_along_best_axis_1e-16_ohm_m2": 12.0, "resistivity_times_mean_free_path_along_worst_axis_1e-16_ohm_m2": 29.8}, "structure": {"cell": {"a": 7.577, "c": 3.509}, "sites": [["Hf", "2c", "1/3", "2/3", 0.25], ["Ir", "6h", 0.3325, 0.0762, 0.25], ["B", "2b", 0, 0, 0], ["B", "6h", 0.4483, 0.3976, 0.25]], "relaxed_in": "r²SCAN", "starting_structure": "a calculated one from the Materials Project"}, "ground_state": {"method": "r²SCAN", "program": "dft", "energy_above_hull_meV_per_atom": 20, "magnetic_order": "none"}, "notes_on_the_results": {"notes": ["The plasma frequency is 2.43 eV in the ab plane and 4.05 along c, with a root mean square of 3.07.", "The resistivity times λ is 29.8 × 10⁻¹⁶ Ω m² in the ab plane and 12.0 along c, with a harmonic mean of 20.0."]}, "run_times": {"this_property": ["r²SCAN single point with band energies, 5 runs (16 atoms, 297 k-points): from 9 s (bands at 56 k-points) to 15 s (bands at 320 k-points) on 16 vCPUs (AMD EPYC), summing to 63 s.", "BoltzTraP2, band interpolation and Boltzmann transport, 3 runs (16 atoms, 4 bands): from 2 s (56 irreducible k-points) to 3 s (364 irreducible k-points) on 4 vCPUs (AMD EPYC), summing to 8 s.", "Together these used 17 vCPU-minutes."]}}